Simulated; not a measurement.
{"formula": "Sc4Ga2O", "space_group": "P2_1/m", "property": "optical response and colour of a metal", "method": {"name": "r²SCAN", "program": "dft", "known_error": "In our tests on 21 metals, its reflectance near 633 nm missed the measured one by 4 percentage points in the median, but by 19 to 28 in copper, TiN and AuAl₂, and in an earlier test by 38 in VN."}, "notes": ["The spectrum is that of independent particles, without local fields or spin–orbit coupling. The free electrons' damping isn't calculated, but taken as 0.1 eV. The transitions between bands are smeared by 0.1 eV, and their lifetimes, which would smooth peaks and dips, are left out.", "A reflectance is a flat surface's at normal incidence, and the colour is that of its mirror reflection in daylight. They and ε are means over polarisations. The film is free-standing and has that mean ε, and the sunlight is AM1.5G. The sphere is far smaller than the wavelength, and a value for a range is a mean over photon energy.", "The lowest plasmon is taken as the first energy at which ε₁ rises through zero with an ε₂ under 2, or under 5 if that zero is sharp. The strongest peak of energy loss can lie far higher. Over 8 eV ε₁ often grazes zero, so the plasmon can be many eV wide, and another zero could have counted. Its energy hasn't been tested against measurement."], "values": {"unscreened_plasma_energy_of_free_electrons_eV": 1.59, "least_unscreened_plasma_energy_over_polarisations_eV": 0.98, "polarisation_of_plasmon_and_onset": "in the direction in which the crystal conducts best", "lowest_plasmon_eV": 13.75, "interband_onset_eV": null, "reflectance_percent": {"450 nm": 42, "550 nm": 49, "633 nm": 55, "650 nm": 56}, "permittivity_at_633_nm": {"ε1": -3.7, "ε2": 15}, "interband_ε2": {"0.5 eV": 37, "0.75 eV": 33, "1 eV": 36, "1.25 eV": 30, "1.5 eV": 25, "2 eV": 14, "3 eV": 9.6, "5 eV": 5.9}, "plasmonic_quality_−ε1/ε2_at_633_nm": 0.24, "colour_CIELAB": {"L*": 75, "a*": 3, "b*": 8, "C*": 8}, "sunlight_absorbed_by_an_opaque_piece_percent": 47, "daylight_through_a_10_nm_film_percent": 34, "width_of_hyperbolic_range_eV": 0.0, "absorption_of_a_small_sphere_in_water_um2_per_um3": {"400 to 700 nm": 21, "700 to 1350 nm": 5.2}, "mean_interband_ε2_from_800_to_2500_nm": 32}, "structure": {"cell": {"a": 5.768, "b": 6.206, "c": 8.051, "beta": 110.08}, "sites": [["Sc", "2e", 0.0697, 0.25, 0.3575], ["Sc", "2e", 0.1202, 0.25, 0.939], ["Sc", "4f", 0.4692, 0.5008, 0.7279], ["Ga", "2e", 0.6921, 0.25, 0.0274], ["Ga", "2e", 0.7925, 0.25, 0.5811], ["O", "2e", 0.2872, 0.25, 0.2042]], "relaxed_in": "r²SCAN", "starting_structure": "a calculated one from the Alexandria database"}, "ground_state": {"method": "r²SCAN", "program": "dft", "energy_above_hull_meV_per_atom": 83, "magnetic_order": "none"}, "notes_on_the_results": {"notes": ["The free electrons' plasma energy is 1.59 eV (2.1 along c, 1.5 perpendicular to the bc plane and 1.0 along b). The plasmon is given for light polarised in the direction in which the crystal conducts best. That polarisation's ε₁ first rises through zero at 0.21 eV, but with an ε₂ of 81 that is too damped to count as a plasmon. The lowest zero that is sharp, or has little loss, is the plasmon at 13.75 eV.", "For light polarised in the direction in which the crystal conducts best, the ε₂ of the transitions between bands is already over 1 at 0.3 eV, the lowest energy that is looked at, so no onset is given. A clear window, in which it stays under 1 just above the plasmon, is looked for only where the plasmon lies under 5 eV.", "At 633 nm, by axis, ε is −8.7 + 15i along a, −4.0 + 16i perpendicular to the ab plane and 1.6 + 14i along b. Depending on the polarisation, the reflectance runs from 46 to 63%, a contrast of 17 points.", "The absorption of a small sphere of it in water has no strong, clear peak between 0.5 and 5 eV, but rises to 73 μm² per μm³ by 5 eV. The sphere's plasmon needs ε₁ near −3.5 and a small ε₂.", "From 1.18 eV to 3.11 eV, ε₁ is negative for one polarisation and positive for another, and that is the widest of several such stretches. But to count as hyperbolic it has to be larger in size than ε₂ in both, and no such range is 0.05 eV wide. Within that stretch it comes nearest at 2.12 eV, where ε is −5.5 + 11i at 6° from a and 3.2 + 14i along b."]}, "run_times": {"this_property": ["r²SCAN single point with independent-particle optics (14 atoms, 216 k-points, 108-point k-mesh for the optics, 196 bands, k·p interpolation between the k-points): 49 s on 16 vCPUs (AMD EPYC)."]}}